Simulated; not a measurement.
{"formula": "Ca3SbP", "space_group": "R3c", "property": "effective masses", "method": {"name": "r²SCAN+rVV10 without spin–orbit coupling or phonons, as the bare bands' conductivity masses, averaged over each edge's carriers at 300 K", "program": "The DFT code and BoltzTraP2 26.3.1", "known_error": "In our tests against HSE06 with spin–orbit coupling, r²SCAN's mean masses were 8% off for the electrons of 12 semiconductors and 13% off for the holes of nine, which were mostly too light."}, "notes": ["A carrier's mass is the harmonic mean over directions.", "The distance to the next band is the least at one k-point, among the states within 0.1 eV of the edge.", "Spin–orbit coupling on its heavy atoms can change the masses markedly.", "Coordinates of k are in the reciprocal axes of the conventional cell.", "The remaining notes are on the crystal's structure and ground state.", "The gap in r²SCAN+rVV10 is typically 20 to 30% too narrow, by our tests."], "caution": "The crystal's structure or ground state is in some doubt; see the notes after the results.", "values": {"electron_mass_mₑ": 1.4, "electron_masses_by_direction_mₑ": {"in the ab plane": 1.5, "along c": 1.2}, "electron_density_of_states_mass_mₑ": 4.1, "effective_density_of_conduction_states_at_300_K_per_cm3": 2.1e+20, "conduction_bottom_at": "near k = (0.06, 0, 0.02)", "distance_to_the_next_conduction_band_eV": 0.0, "hole_mass_mₑ": 0.54, "hole_masses_by_direction_mₑ": {"in the ab plane": 1.8, "along c": 0.22}, "hole_density_of_states_mass_mₑ": 0.94, "effective_density_of_valence_states_at_300_K_per_cm3": 2.3e+19, "valence_top_at": "near k = (0.06, 0, 0.02)", "distance_to_the_next_valence_band_eV": 0.31}, "structure": {"cell": {"a": 7.636, "c": 18.436}, "sites": [["Ca", "18b", 0.0178, 0.415, 0], ["Sb", "6a", 0, 0, 0.4725], ["P", "6a", 0, 0, 0.2391]], "relaxed_in": "r²SCAN+rVV10", "starting_structure": "a calculated one from the Alexandria database"}, "ground_state": {"method": "r²SCAN+rVV10", "program": "dft", "energy_above_hull_meV_per_atom": 39, "magnetic_order": "none"}, "notes_on_the_results": {"notes": ["The remaining notes are on the crystal's structure and ground state.", "The crystal lies 39 meV per atom above another structure of this formula, one from Alexandria in space group Pnma."]}, "run_times": {"this_property": ["r²SCAN+rVV10 single point with band energies, 2 runs (10 atoms, 3×3×3 k-mesh): 5 s (bands at 1 k-point) and 11 s (bands at 32 k-points) on 4 vCPUs (AMD EPYC).", "r²SCAN+rVV10 single point with band energies, 5 runs (10 atoms, 3×3×3 k-mesh): from 7 s (bands at 170 k-points) to 17 s (bands at 185 k-points) on 16 vCPUs, summing to 67 s.", "BoltzTraP2, band interpolation and Boltzmann transport (10 atoms, 6 bands, 612 irreducible k-points): 16 s on 4 vCPUs (AMD EPYC).", "Together these used 20 vCPU-minutes."]}}